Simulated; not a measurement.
{"material": "amorphous Si₁O₀.₄₄N₁.₀₄ on Si", "family": "amorphous insulators on silicon, germanium and other cubic channels", "design": {"channel": "Si", "host": "Si", "guest": null, "share": 0.4, "nitrogen": 0.7}, "what": "band alignment of amorphous Si₁O₀.₄₄N₁.₀₄ and Si(001), as the mean of 10 stacks", "method": "A stack is periodic, with two abrupt interfaces on Si(001), and has no native oxide, interlayer, hydrogen or fixed charge. The insulator has just enough extra anions to take the electrons of the faces' cut bonds. The insulator was melted and quenched between the faces by the learned potential PET-MAD, with every mass set to 25 u, under restraints that keep the channel whole, its back bonds free of anions, the anions apart and the film unpolarised. Then r²SCAN relaxed it for up to about eight steps at one k-point, with the channel's inner planes held, and lined up the two sides by the potentials at their atoms. The insulator's edges are medians over 5 cells of the glass alone, which PET-MAD quenched and r²SCAN relaxed. They are from PBE0 with 1/ε∞ of exact exchange, in one snapshot of PET-MAD's zero-point and 300 K vibrations. The channel's edges are HSE06's at r²SCAN's lattice, with the valence edge raised as spin–orbit coupling raises r²SCAN's. The code is our DFT code, but for the channel's lattice and spin–orbit shift and the glass's ε∞, which are VASP's. The optical permittivity is from r²SCAN in VASP.", "check_against_measurements": {"summary": "This method failed its check, against internal photoemission from one group on 12 channels and photoemission from seven groups on silicon. Between channels, a change in the insulator's conduction edge over the channel's valence edge was 0.68 eV off (root mean square), where 0.5 was allowed and predicting no change gives 0.70. A change of insulator was 0.69 eV off for electrons, against 0.64, and 0.87 for holes, against 0.92. Without silica, both were about twice as far off as predicting no change. Against internal photoemission, the conduction edges of insulators other than silica lay 0.5 eV too low on silicon, on average, and 0.5 eV too high on germanium. Barriers for holes were 0.7 eV too high on average, and Al₂O₃'s and HfO₂'s on silicon 0.9 to 2.3 eV too high. Nine of the alloy channels weren't compared, SiGe among them. The channel's gap, which the barrier for electrons subtracts, is unchecked, as are the density, the permittivity and the bonds.", "properties": {}}, "caveats": ["The potential feels no long-range field, and it sets where the ions near the interface end up, and so the interface's dipole. Melting eight pairs again in r²SCAN moved their mean barriers by up to 0.7 eV, and the standard errors leave that out.", "A stack has a gap if r²SCAN gives it over 0.3 eV at its one k-point. The others are averaged in, and the mean is unsound if they are the majority.", "By our own rule, a cell is partly crystallised if its cations' strongest Bragg peak is over half a perfect crystal's. Glassy ones have 0.15 to 0.4 of it, and some lie between.", "The hybrid's gaps of these glasses can miss those of real films by about 2 eV either way. Silica's is 9.9 eV against a measured 8.9 (Afanas'ev and Stesmans, 2000)."], "against_photoemission": "This very pair wasn't compared. In the check's Si₀.₅₇Hf₀.₄₃O₁.₂₆N₀.₄₉ on Si, the insulator's conduction edge over the channel's valence edge is 0.38 eV above one group's measured value, and the barrier for holes is 0.60 eV above one group's measured value. Nitrogen moves the valence edge, and this design may miss by another amount.", "percent_of_stacks_with_a_gap": 20.0, "channel_gap_ev": 1.117, "values": {"electron_barrier_ev": null, "hole_barrier_ev": null, "insulator_gap_ev": 5.788, "density_g_cm3": 2.609, "optical_permittivity": 3.225}, "standard_errors_of_sampling": {"electron_barrier_ev": 0.281, "hole_barrier_ev": 0.194, "insulator_gap_ev": 0.233, "density_g_cm3": 0.05, "optical_permittivity": 0.064}, "standard_deviation_between_stacks_ev": 0.603, "with_the_glass_edges_from": {"r2scan": {"electron_barrier_ev": null, "hole_barrier_ev": null}, "hse06": {"electron_barrier_ev": null, "hole_barrier_ev": null}, "dielectric_dependent_pbe0_at_rest": {"electron_barrier_ev": null, "hole_barrier_ev": null}}, "partly_crystallised_but_counted_with_the_rest": {"stacks": "0 of 10", "cells_of_the_glass": "0 of 5"}, "definitions": "The barrier for holes is the channel's valence edge less the insulator's, and that for electrons is the insulator's conduction edge less the channel's. By our own rule, the glass's valence edge passes over one filled level for every 20 anions, which in oxides usually puts it 0.2 to 0.7 eV under the highest, and with nitrogen can put it further. Its conduction edge passes over up to as many empty levels that are spread over fewer than ten atoms.", "notes_on_the_results": {"why_null": "Most of this design's stacks have no gap, so charge can cross their interfaces and pin the line-up. The mean barriers are left null, as are those of each stack with no gap."}, "run_times": ["r²SCAN and HSE06 on the channel's crystal in our DFT code (8 atoms): 26 s on 16 vCPUs (Intel Xeon).", "melt, quench and vibrations of the glass with PET-MAD, 6 runs (129 atoms): 2,822 to 3,154 s each on 4 vCPUs (AMD EPYC).", "r²SCAN relaxation of the glass in our DFT code, 5 runs (129 atoms): 83 to 142 s each on 16 vCPUs (AMD EPYC, Intel Xeon).", "levels of the glass in our DFT code, once with HSE06 and twice with dielectric-dependent PBE0, 5 runs (129 atoms): 141 to 441 s each on 16 vCPUs (AMD EPYC, Intel Xeon).", "r²SCAN relaxation of the glass in our DFT code, with no result: 363 s on 16 vCPUs (Intel Xeon).", "melt and quench of the insulator on the channel with PET-MAD, 10 runs (246 atoms): 837 to 1,538 s each on 16 vCPUs (AMD EPYC, Intel Xeon).", "r²SCAN relaxation of the stack in our DFT code, 10 runs (246 atoms): 117 to 325 s each on 16 vCPUs (AMD EPYC, Intel Xeon)."]}